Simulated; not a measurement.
{"material": "amorphous Y₀.₇Al₀.₃O₁.₂₉N₀.₁₄ on 4H-SiC", "family": "amorphous insulators on GaN and silicon carbide", "design": {"channel": "4H-SiC", "host": "Y", "guest": "Al", "share": 0.3, "nitrogen": 0.1}, "what": "one periodic stack of amorphous Y₀.₇Al₀.₃O₁.₂₉N₀.₁₄ and 4H-SiC(0001), with two interfaces", "formula": "Al12Y29C120H24N7O63Si120", "method": "Quenched from the melt with the learned potential PET-MAD, and partly relaxed in r²SCAN with the channel's inner planes held. The barriers use this stack's line-up, HSE06 edges for the channel, and dielectric-dependent PBE0 edges for the vibrating glass. The channel is two mirrored halves, whose backs are capped with hydrogen and face each other across a gap.", "check_against_measurements": {"summary": "Barriers for holes were compared with 18 photoemission values from three groups, mostly of simple oxides on GaN. A change of insulator within one group's values was 0.63 eV off, against 1.03 eV for predicting no change, but among the metal oxides alone it was hardly better than predicting no change. Barriers for electrons failed the same check (1.6 eV off, no better than no change), and oxynitrides, the interface's own dipole and the other properties are unchecked.", "properties": {"barrier for holes": {"bar": "missed, with an error in a change of 0.63 eV, where 0.5 was allowed and predicting no change gives 1.03", "least_change_taken_as_resolved": "0.65 eV"}}, "failed": {"barrier for electrons": "an error in a change of 1.63 eV, against a bar of 0.50 and 1.60 for predicting no change"}}, "known_limit": "Against 12 measured cases on GaN and SiC, ten of this method's conduction edges were within about 0.8 eV, as often high as low. MgO's was about 3 eV too low, and that of an oxide of Al and Ti 1.5 eV too high. So a change in the barrier for electrons between insulators was no better than predicting none.", "caveats": ["By our own rule, a cell is partly crystallised if its cations' strongest Bragg peak is over half a perfect crystal's. Glassy ones have 0.15 to 0.4 of it, and some lie between.", "The hybrid's gaps of these glasses can miss those of real films by about 2 eV either way. Silica's is 9.9 eV against a measured 8.9 (Afanas'ev and Stesmans, 2000), and MgO's barriers on GaN are 2.3 eV for holes and 0.1 for electrons, against a measured 1.2 and 2.8 (Supardan and colleagues, 2019)."], "quench_ps": 13.8, "partly_crystallised": false, "strongest_bragg_peak_of_the_cations": 0.271, "barriers_ev": {"electrons": 0.434, "holes": 1.51}, "r2scan_gap_at_one_k_point_ev": 1.388, "largest_force_left_ev_angstrom": 0.111, "structure_from_learned_potential": {"lattice_angstrom": [[9.228, 5.328, 0.0], [-9.228, 5.328, 0.0], [0.0, 0.0, 45.307]], "sites_fractional": [["Si", 0.9959, 0.4981, 0.6054], ["Si", 0.1615, 0.8338, 0.6079], ["Si", 0.9995, 0.0069, 0.6049], ["Si", 0.1703, 0.3373, 0.6045], ["Si", 0.3292, 0.6683, 0.6076], ["Si", 0.3349, 0.1705, 0.6067], ["Si", 0.4988, 0.5004, 0.6069], ["Si", 0.6721, 0.8353, 0.6046], ["Si", 0.5001, 0.9967, 0.606], ["Si", 0.6672, 0.3323, 0.6038], ["Si", 0.8291, 0.665, 0.6044], ["Si", 0.8336, 0.1669, 0.6026], ["C", 0.1632, 0.6674, 0.5928], ["C", 0.3318, 0.9998, 0.5933], ["C", 0.1687, 0.1693, 0.5913], ["C", 0.3347, 0.5044, 0.5923], ["C", 0.4995, 0.8308, 0.5922], ["C", 0.5007, 0.3352, 0.5917], ["C", 0.6638, 0.665, 0.5911], ["C", 0.834, 0.0018, 0.5898], ["C", 0.6649, 0.1646, 0.5907], ["C", 0.8329, 0.5001, 0.5907], ["C", 0.9978, 0.8363, 0.5925], ["C", 0.002, 0.3358, 0.5907], ["Si", 0.1662, 0.667, 0.5502], ["Si", 0.3327, 0.9998, 0.5504], ["Si", 0.1672, 0.1669, 0.5494], ["Si", 0.334, 0.5013, 0.5499], ["Si", 0.4995, 0.8324, 0.5499], ["Si", 0.4999, 0.3338, 0.5497], ["Si", 0.6655, 0.6658, 0.5494], ["Si", 0.8334, 0.0, 0.5487], ["Si", 0.6658, 0.1658, 0.5491], ["Si", 0.8334, 0.5001, 0.5491], ["Si", 1.0, 0.8341, 0.5499], ["Si", 0.0008, 0.3342, 0.5491], ["C", 0.1667, 0.5, 0.5355], ["C", 0.3333, 0.8333, 0.5355], ["C", 0.1667, 1.0, 0.5355], ["C", 0.3333, 0.3333, 0.5355], ["C", 0.5, 0.6667, 0.5355], ["C", 0.5, 0.1667, 0.5355], ["C", 0.6667, 0.5, 0.5355], ["C", 0.8333, 0.8333, 0.5355], ["C", 0.6667, 1.0, 0.5355], ["C", 0.8333, 0.3333, 0.5355], ["C", 0.0, 0.6667, 0.5355], ["C", 0.0, 0.1667, 0.5355], ["Si", 0.1667, 0.5, 0.4937], ["Si", 0.3333, 0.8333, 0.4937], ["Si", 0.1667, 1.0, 0.4937], ["Si", 0.3333, 0.3333, 0.4937], ["Si", 0.5, 0.6667, 0.4937], ["Si", 0.5, 0.1667, 0.4937], ["Si", 0.6667, 0.5, 0.4937], ["Si", 0.8333, 0.8333, 0.4937], ["Si", 0.6667, 1.0, 0.4937], ["Si", 0.8333, 0.3333, 0.4937], ["Si", 0.0, 0.6667, 0.4937], ["Si", 0.0, 0.1667, 0.4937], ["C", 0.1667, 0.6667, 0.4798], ["C", 0.3333, 0.0, 0.4798], ["C", 0.1667, 0.1667, 0.4798], ["C", 0.3333, 0.5, 0.4798], ["C", 0.5, 0.8333, 0.4798], ["C", 0.5, 0.3333, 0.4798], ["C", 0.6667, 0.6667, 0.4798], ["C", 0.8333, 0.0, 0.4798], ["C", 0.6667, 0.1667, 0.4798], ["C", 0.8333, 0.5, 0.4798], ["C", 0.0, 0.8333, 0.4798], ["C", 0.0, 0.3333, 0.4798], ["Si", 0.1667, 0.6667, 0.4381], ["Si", 0.3333, 0.0, 0.4381], ["Si", 0.1667, 0.1667, 0.4381], ["Si", 0.3333, 0.5, 0.4381], ["Si", 0.5, 0.8333, 0.4381], ["Si", 0.5, 0.3333, 0.4381], ["Si", 0.6667, 0.6667, 0.4381], ["Si", 0.8333, 0.0, 0.4381], ["Si", 0.6667, 0.1667, 0.4381], ["Si", 0.8333, 0.5, 0.4381], ["Si", 0.0, 0.8333, 0.4381], ["Si", 0.0, 0.3333, 0.4381], ["C", 1.0, 0.5, 0.4244], ["C", 0.1667, 0.8333, 0.4244], ["C", 0.0, 0.0, 0.4244], ["C", 0.1667, 0.3333, 0.4244], ["C", 0.3333, 0.6667, 0.4244], ["C", 0.3333, 0.1667, 0.4244], ["C", 0.5, 0.5, 0.4244], ["C", 0.6667, 0.8333, 0.4244], ["C", 0.5, 1.0, 0.4244], ["C", 0.6667, 0.3333, 0.4244], ["C", 0.8333, 0.6667, 0.4244], ["C", 0.8333, 0.1667, 0.4244], ["Si", 1.0, 0.5, 0.3826], ["Si", 0.1667, 0.8333, 0.3826], ["Si", 0.0, 0.0, 0.3826], ["Si", 0.1667, 0.3333, 0.3826], ["Si", 0.3333, 0.6667, 0.3826], ["Si", 0.3333, 0.1667, 0.3826], ["Si", 0.5, 0.5, 0.3826], ["Si", 0.6667, 0.8333, 0.3826], ["Si", 0.5, 1.0, 0.3826], ["Si", 0.6667, 0.3333, 0.3826], ["Si", 0.8333, 0.6667, 0.3826], ["Si", 0.8333, 0.1667, 0.3826], ["C", 0.1667, 0.6667, 0.3686], ["C", 0.3333, 0.0, 0.3686], ["C", 0.1667, 0.1667, 0.3686], ["C", 0.3333, 0.5, 0.3686], ["C", 0.5, 0.8333, 0.3686], ["C", 0.5, 0.3333, 0.3686], ["C", 0.6667, 0.6667, 0.3686], ["C", 0.8333, 0.0, 0.3686], ["C", 0.6667, 0.1667, 0.3686], ["C", 0.8333, 0.5, 0.3686], ["C", 0.0, 0.8333, 0.3686], ["C", 0.0, 0.3333, 0.3686], ["H", 0.1667, 0.6667, 0.345], ["H", 0.3333, 0.0, 0.345], ["H", 0.1667, 0.1667, 0.345], ["H", 0.3333, 0.5, 0.345], ["H", 0.5, 0.8333, 0.345], ["H", 0.5, 0.3333, 0.345], ["H", 0.6667, 0.6667, 0.345], ["H", 0.8333, 0.0, 0.345], ["H", 0.6667, 0.1667, 0.345], ["H", 0.8333, 0.5, 0.345], ["H", 0.0, 0.8333, 0.345], ["H", 0.0, 0.3333, 0.345], ["Si", 0.0018, 0.5028, 0.0025], ["Si", 0.1665, 0.8357, 0.9991], ["Si", 0.9995, 0.0032, 0.9984], ["Si", 0.1663, 0.3346, 0.9987], ["Si", 0.3378, 0.6747, 0.9996], ["Si", 0.334, 0.166, 0.0004], ["Si", 0.4998, 0.5011, 0.9968], ["Si", 0.6664, 0.8383, 0.999], ["Si", 0.5003, 0.0018, 0.0004], ["Si", 0.6712, 0.3381, 1.0], ["Si", 0.8358, 0.6686, 0.9989], ["Si", 0.8314, 0.1703, 0.9991], ["C", 0.1694, 0.6704, 0.0138], ["C", 0.3329, 0.0003, 0.0144], ["C", 0.1665, 0.1686, 0.0132], ["C", 0.3333, 0.5027, 0.0123], ["C", 0.502, 0.836, 0.0148], ["C", 0.5014, 0.336, 0.0132], ["C", 0.6672, 0.6691, 0.0122], ["C", 0.8338, 0.0035, 0.013], ["C", 0.6672, 0.1701, 0.014], ["C", 0.8353, 0.504, 0.0146], ["C", 0.9995, 0.8366, 0.0132], ["C", 0.0006, 0.3342, 0.0138], ["Si", 0.1672, 0.6672, 0.0556], ["Si", 0.3331, 1.0, 0.0555], ["Si", 0.1664, 0.1669, 0.0551], ["Si", 0.3337, 0.5004, 0.0546], ["Si", 0.5005, 0.8335, 0.0557], ["Si", 0.5003, 0.3341, 0.0549], ["Si", 0.6665, 0.667, 0.0545], ["Si", 0.8333, 0.0003, 0.0549], ["Si", 0.6666, 0.1671, 0.0554], ["Si", 0.8338, 0.5008, 0.0559], ["Si", 0.9997, 0.8342, 0.055], ["Si", 0.0002, 0.3334, 0.0555], ["C", 0.1667, 0.5, 0.0693], ["C", 0.3333, 0.8333, 0.0693], ["C", 0.1667, 1.0, 0.0693], ["C", 0.3333, 0.3333, 0.0693], ["C", 0.5, 0.6667, 0.0693], ["C", 0.5, 0.1667, 0.0693], ["C", 0.6667, 0.5, 0.0693], ["C", 0.8333, 0.8333, 0.0693], ["C", 0.6667, 1.0, 0.0693], ["C", 0.8333, 0.3333, 0.0693], ["C", 0.0, 0.6667, 0.0693], ["C", 0.0, 0.1667, 0.0693], ["Si", 0.1667, 0.5, 0.1111], ["Si", 0.3333, 0.8333, 0.1111], ["Si", 0.1667, 1.0, 0.1111], ["Si", 0.3333, 0.3333, 0.1111], ["Si", 0.5, 0.6667, 0.1111], ["Si", 0.5, 0.1667, 0.1111], ["Si", 0.6667, 0.5, 0.1111], ["Si", 0.8333, 0.8333, 0.1111], ["Si", 0.6667, 1.0, 0.1111], ["Si", 0.8333, 0.3333, 0.1111], ["Si", 0.0, 0.6667, 0.1111], ["Si", 0.0, 0.1667, 0.1111], ["C", 0.1667, 0.6667, 0.1251], ["C", 0.3333, 0.0, 0.1251], ["C", 0.1667, 0.1667, 0.1251], ["C", 0.3333, 0.5, 0.1251], ["C", 0.5, 0.8333, 0.1251], ["C", 0.5, 0.3333, 0.1251], ["C", 0.6667, 0.6667, 0.1251], ["C", 0.8333, 0.0, 0.1251], ["C", 0.6667, 0.1667, 0.1251], ["C", 0.8333, 0.5, 0.1251], ["C", 0.0, 0.8333, 0.1251], ["C", 0.0, 0.3333, 0.1251], ["Si", 0.1667, 0.6667, 0.1667], ["Si", 0.3333, 0.0, 0.1667], ["Si", 0.1667, 0.1667, 0.1667], ["Si", 0.3333, 0.5, 0.1667], ["Si", 0.5, 0.8333, 0.1667], ["Si", 0.5, 0.3333, 0.1667], ["Si", 0.6667, 0.6667, 0.1667], ["Si", 0.8333, 0.0, 0.1667], ["Si", 0.6667, 0.1667, 0.1667], ["Si", 0.8333, 0.5, 0.1667], ["Si", 0.0, 0.8333, 0.1667], ["Si", 0.0, 0.3333, 0.1667], ["C", 1.0, 0.5, 0.1805], ["C", 0.1667, 0.8333, 0.1805], ["C", 0.0, 0.0, 0.1805], ["C", 0.1667, 0.3333, 0.1805], ["C", 0.3333, 0.6667, 0.1805], ["C", 0.3333, 0.1667, 0.1805], ["C", 0.5, 0.5, 0.1805], ["C", 0.6667, 0.8333, 0.1805], ["C", 0.5, 1.0, 0.1805], ["C", 0.6667, 0.3333, 0.1805], ["C", 0.8333, 0.6667, 0.1805], ["C", 0.8333, 0.1667, 0.1805], ["Si", 1.0, 0.5, 0.2223], ["Si", 0.1667, 0.8333, 0.2223], ["Si", 0.0, 0.0, 0.2223], ["Si", 0.1667, 0.3333, 0.2223], ["Si", 0.3333, 0.6667, 0.2223], ["Si", 0.3333, 0.1667, 0.2223], ["Si", 0.5, 0.5, 0.2223], ["Si", 0.6667, 0.8333, 0.2223], ["Si", 0.5, 1.0, 0.2223], ["Si", 0.6667, 0.3333, 0.2223], ["Si", 0.8333, 0.6667, 0.2223], ["Si", 0.8333, 0.1667, 0.2223], ["C", 0.1667, 0.6667, 0.2362], ["C", 0.3333, 0.0, 0.2362], ["C", 0.1667, 0.1667, 0.2362], ["C", 0.3333, 0.5, 0.2362], ["C", 0.5, 0.8333, 0.2362], ["C", 0.5, 0.3333, 0.2362], ["C", 0.6667, 0.6667, 0.2362], ["C", 0.8333, 0.0, 0.2362], ["C", 0.6667, 0.1667, 0.2362], ["C", 0.8333, 0.5, 0.2362], ["C", 0.0, 0.8333, 0.2362], ["C", 0.0, 0.3333, 0.2362], ["H", 0.1667, 0.6667, 0.2598], ["H", 0.3333, 0.0, 0.2598], ["H", 0.1667, 0.1667, 0.2598], ["H", 0.3333, 0.5, 0.2598], ["H", 0.5, 0.8333, 0.2598], ["H", 0.5, 0.3333, 0.2598], ["H", 0.6667, 0.6667, 0.2598], ["H", 0.8333, 0.0, 0.2598], ["H", 0.6667, 0.1667, 0.2598], ["H", 0.8333, 0.5, 0.2598], ["H", 0.0, 0.8333, 0.2598], ["H", 0.0, 0.3333, 0.2598], ["Y", 0.8897, 0.5, 0.9341], ["Y", 0.6547, 0.6012, 0.7953], ["O", 0.6812, 0.3282, 0.6401], ["O", 0.5185, 0.6446, 0.7619], ["Y", 0.3414, 0.8976, 0.8722], ["O", 0.4895, 0.4903, 0.6437], ["O", 0.1555, 0.1842, 0.685], ["O", 0.8188, 0.8077, 0.7702], ["Y", 0.5012, 0.3104, 0.9346], ["Y", 0.1197, 0.6577, 0.6746], ["Y", 0.9706, 0.1557, 0.8568], ["O", 0.4082, 0.2832, 0.842], ["Y", 0.9341, 0.7029, 0.7409], ["Al", 0.6167, 0.0384, 0.8371], ["Y", 0.7449, 0.1642, 0.7222], ["O", 0.0018, 0.0129, 0.9618], ["N", 0.5585, 0.959, 0.7054], ["O", 0.3171, 0.1787, 0.904], ["Y", 0.4816, 0.132, 0.6735], ["O", 0.9004, 0.1222, 0.7501], ["O", 0.32, 0.4652, 0.6991], ["O", 0.6583, 0.8448, 0.9625], ["O", 0.5201, 0.9791, 0.9097], ["O", 0.5836, 0.865, 0.8454], ["Al", 0.7537, 0.4085, 0.7679], ["O", 0.8326, 0.6255, 0.902], ["O", 0.8314, 0.1589, 0.8945], ["O", 0.9872, 0.0061, 0.8921], ["O", 0.7914, 0.1457, 0.8251], ["O", 0.5025, 0.9924, 0.9653], ["O", 0.6892, 0.3536, 0.9644], ["O", 0.2451, 0.7217, 0.7881], ["Y", 0.6796, 0.4469, 0.8678], ["O", 0.9783, 0.4818, 0.6426], ["O", 0.0561, 0.8082, 0.7831], ["O", 0.9201, 0.6461, 0.6928], ["O", 0.5065, 0.9889, 0.642], ["N", 0.4941, 0.4973, 0.959], ["O", 0.0745, 0.4714, 0.9137], ["Y", 0.4918, 0.2046, 0.8029], ["O", 0.8104, 0.6552, 0.8397], ["Y", 0.6804, 0.8421, 0.7401], ["Al", 0.1429, 0.5838, 0.7608], ["Al", 0.1849, 0.0784, 0.7113], ["O", 0.7106, 0.3023, 0.691], ["O", 0.7015, 0.5178, 0.7477], ["O", 0.1868, 0.6884, 0.7271], ["Y", 0.8936, 0.835, 0.6721], ["N", 0.9465, 0.2727, 0.6894], ["O", 0.3187, 0.6742, 0.6442], ["Y", 0.1673, 0.9911, 0.9333], ["Y", 0.6756, 0.6723, 0.9329], ["O", 0.4334, 0.9663, 0.8203], ["O", 0.4482, 0.366, 0.7828], ["Y", 0.0465, 0.0187, 0.7729], ["N", 0.2012, 0.3613, 0.8697], ["O", 0.5604, 0.9212, 0.7663], ["O", 0.1481, 0.8311, 0.8378], ["Y", 0.1166, 0.3187, 0.7219], ["Y", 0.4508, 0.4334, 0.7365], ["Al", 0.839, 0.3137, 0.6621], ["Y", 0.9695, 0.1685, 0.9312], ["O", 0.1599, 0.8483, 0.8988], ["N", 0.5166, 0.476, 0.8931], ["O", 0.5059, 0.7243, 0.9165], ["O", 0.0124, 0.9233, 0.7184], ["O", 0.8497, 0.1785, 0.6389], ["Y", 0.6841, 0.4941, 0.6752], ["Y", 0.3061, 0.5176, 0.9335], ["N", 0.9494, 0.4983, 0.7692], ["O", 0.5824, 0.1446, 0.8618], ["O", 0.1609, 0.8333, 0.9639], ["O", 0.8156, 0.6558, 0.6403], ["O", 0.1742, 0.4364, 0.7675], ["Y", 0.9786, 0.8132, 0.8726], ["O", 0.3104, 0.0307, 0.7774], ["O", 0.6586, 0.2235, 0.7626], ["O", 0.1753, 0.3341, 0.6411], ["Al", 0.1293, 0.4922, 0.875], ["O", 0.4745, 0.589, 0.8226], ["Y", 0.5271, 0.7971, 0.6703], ["O", 0.837, 0.1806, 0.9635], ["Al", 0.3339, 0.3497, 0.668], ["O", 0.3448, 0.1895, 0.6428], ["O", 0.4692, 0.3358, 0.6925], ["O", 0.3315, 0.1567, 0.9646], ["Al", 0.3455, 0.3121, 0.8772], ["O", 0.9928, 0.0272, 0.6414], ["Al", 0.2325, 0.8796, 0.8017], ["Y", 0.9704, 0.6054, 0.8164], ["O", 0.8369, 0.6582, 0.9629], ["O", 0.7142, 0.4246, 0.8064], ["Al", 0.6629, 0.1486, 0.8967], ["O", 0.1573, 0.3327, 0.9622], ["O", 0.6965, 0.3252, 0.9075], ["O", 0.0018, 0.4686, 0.8473], ["O", 0.6847, 0.7328, 0.6969], ["Al", 0.5118, 0.8649, 0.9415], ["Y", 0.483, 0.6569, 0.869], ["Y", 0.4626, 0.769, 0.8002], ["O", 0.3504, 0.695, 0.9634], ["Al", 0.0174, 0.1938, 0.6606], ["O", 0.309, 0.0198, 0.706], ["Y", 0.9295, 0.2571, 0.7886], ["Y", 0.2847, 0.3637, 0.8127], ["N", 0.0619, 0.1672, 0.8098], ["Y", 0.3819, 0.9173, 0.7392], ["O", 0.2173, 0.1968, 0.7415], ["O", 0.2868, 0.669, 0.8712], ["O", 0.143, 0.8235, 0.6442], ["O", 0.6967, 0.8437, 0.6403]]}, "structure_after_r2scan": {"lattice_angstrom": [[9.228, 5.328, 0.0], [-9.228, 5.328, 0.0], [0.0, 0.0, 45.307]], "sites_fractional": [["Si", 0.995, 0.4947, 0.6054], ["Si", 0.1598, 0.8312, 0.6079], ["Si", 0.9968, 0.0022, 0.6045], ["Si", 0.1686, 0.3335, 0.6043], ["Si", 0.3295, 0.6664, 0.6071], ["Si", 0.3334, 0.1684, 0.6059], ["Si", 0.498, 0.4988, 0.6065], ["Si", 0.6678, 0.8323, 0.6053], ["Si", 0.4986, 0.9962, 0.6053], ["Si", 0.667, 0.3306, 0.6038], ["Si", 0.8274, 0.6621, 0.6044], ["Si", 0.8323, 0.1641, 0.6024], ["C", 0.1626, 0.6653, 0.593], ["C", 0.3293, 0.9977, 0.5929], ["C", 0.1664, 0.166, 0.591], ["C", 0.3331, 0.5014, 0.5921], ["C", 0.4979, 0.8296, 0.5919], ["C", 0.5001, 0.3337, 0.5916], ["C", 0.6628, 0.6635, 0.5911], ["C", 0.8313, 0.9981, 0.59], ["C", 0.6649, 0.1638, 0.5903], ["C", 0.8327, 0.4985, 0.5907], ["C", 0.9962, 0.833, 0.5924], ["C", 0.0012, 0.3332, 0.5906], ["Si", 0.166, 0.6666, 0.5502], ["Si", 0.332, 0.9993, 0.5503], ["Si", 0.1667, 0.1663, 0.5494], ["Si", 0.3337, 0.5008, 0.5499], ["Si", 0.4994, 0.8321, 0.5499], ["Si", 0.5001, 0.3337, 0.5497], ["Si", 0.6653, 0.6656, 0.5496], ["Si", 0.8327, 0.9992, 0.5489], ["Si", 0.6659, 0.1658, 0.549], ["Si", 0.8334, 0.4998, 0.5492], ["Si", 0.9996, 0.8335, 0.5499], ["Si", 0.0007, 0.3339, 0.5491], ["C", 0.1667, 0.5, 0.5355], ["C", 0.3333, 0.8333, 0.5355], ["C", 0.1667, 1.0, 0.5355], ["C", 0.3333, 0.3333, 0.5355], ["C", 0.5, 0.6667, 0.5355], ["C", 0.5, 0.1667, 0.5355], ["C", 0.6667, 0.5, 0.5355], ["C", 0.8333, 0.8333, 0.5355], ["C", 0.6667, 1.0, 0.5355], ["C", 0.8333, 0.3333, 0.5355], ["C", 0.0, 0.6667, 0.5355], ["C", 0.0, 0.1667, 0.5355], ["Si", 0.1667, 0.5, 0.4937], ["Si", 0.3333, 0.8333, 0.4937], ["Si", 0.1667, 1.0, 0.4937], ["Si", 0.3333, 0.3333, 0.4937], ["Si", 0.5, 0.6667, 0.4937], ["Si", 0.5, 0.1667, 0.4937], ["Si", 0.6667, 0.5, 0.4937], ["Si", 0.8333, 0.8333, 0.4937], ["Si", 0.6667, 1.0, 0.4937], ["Si", 0.8333, 0.3333, 0.4937], ["Si", 0.0, 0.6667, 0.4937], ["Si", 0.0, 0.1667, 0.4937], ["C", 0.1667, 0.6667, 0.4798], ["C", 0.3333, 0.0, 0.4798], ["C", 0.1667, 0.1667, 0.4798], ["C", 0.3333, 0.5, 0.4798], ["C", 0.5, 0.8333, 0.4798], ["C", 0.5, 0.3333, 0.4798], ["C", 0.6667, 0.6667, 0.4798], ["C", 0.8333, 0.0, 0.4798], ["C", 0.6667, 0.1667, 0.4798], ["C", 0.8333, 0.5, 0.4798], ["C", 0.0, 0.8333, 0.4798], ["C", 0.0, 0.3333, 0.4798], ["Si", 0.1667, 0.6667, 0.4381], ["Si", 0.3333, 0.0, 0.4381], ["Si", 0.1667, 0.1667, 0.4381], ["Si", 0.3333, 0.5, 0.4381], ["Si", 0.5, 0.8333, 0.4381], ["Si", 0.5, 0.3333, 0.4381], ["Si", 0.6667, 0.6667, 0.4381], ["Si", 0.8333, 0.0, 0.4381], ["Si", 0.6667, 0.1667, 0.4381], ["Si", 0.8333, 0.5, 0.4381], ["Si", 0.0, 0.8333, 0.4381], ["Si", 0.0, 0.3333, 0.4381], ["C", 1.0, 0.5, 0.4244], ["C", 0.1667, 0.8333, 0.4244], ["C", 0.0, 0.0, 0.4244], ["C", 0.1667, 0.3333, 0.4244], ["C", 0.3333, 0.6667, 0.4244], ["C", 0.3333, 0.1667, 0.4244], ["C", 0.5, 0.5, 0.4244], ["C", 0.6667, 0.8333, 0.4244], ["C", 0.5, 1.0, 0.4244], ["C", 0.6667, 0.3333, 0.4244], ["C", 0.8333, 0.6667, 0.4244], ["C", 0.8333, 0.1667, 0.4244], ["Si", 1.0, 0.5, 0.3826], ["Si", 0.1667, 0.8333, 0.3826], ["Si", 0.0, 0.0, 0.3826], ["Si", 0.1667, 0.3333, 0.3826], ["Si", 0.3333, 0.6667, 0.3826], ["Si", 0.3333, 0.1667, 0.3826], ["Si", 0.5, 0.5, 0.3826], ["Si", 0.6667, 0.8333, 0.3826], ["Si", 0.5, 1.0, 0.3826], ["Si", 0.6667, 0.3333, 0.3826], ["Si", 0.8333, 0.6667, 0.3826], ["Si", 0.8333, 0.1667, 0.3826], ["C", 0.1667, 0.6667, 0.3686], ["C", 0.3333, 0.0, 0.3686], ["C", 0.1667, 0.1667, 0.3686], ["C", 0.3333, 0.5, 0.3686], ["C", 0.5, 0.8333, 0.3686], ["C", 0.5, 0.3333, 0.3686], ["C", 0.6667, 0.6667, 0.3686], ["C", 0.8333, 0.0, 0.3686], ["C", 0.6667, 0.1667, 0.3686], ["C", 0.8333, 0.5, 0.3686], ["C", 0.0, 0.8333, 0.3686], ["C", 0.0, 0.3333, 0.3686], ["H", 0.1667, 0.6667, 0.345], ["H", 0.3333, 0.0, 0.345], ["H", 0.1667, 0.1667, 0.345], ["H", 0.3333, 0.5, 0.345], ["H", 0.5, 0.8333, 0.345], ["H", 0.5, 0.3333, 0.345], ["H", 0.6667, 0.6667, 0.345], ["H", 0.8333, 0.0, 0.345], ["H", 0.6667, 0.1667, 0.345], ["H", 0.8333, 0.5, 0.345], ["H", 0.0, 0.8333, 0.345], ["H", 0.0, 0.3333, 0.345], ["Si", 0.0031, 0.5009, 0.0089], ["Si", 0.167, 0.835, 0.999], ["Si", 0.0003, 0.0031, 0.9977], ["Si", 0.1696, 0.3342, 0.9989], ["Si", 0.3398, 0.672, 0.9993], ["Si", 0.332, 0.1621, 1.0], ["Si", 0.4999, 0.498, 0.9965], ["Si", 0.6676, 0.8363, 0.9989], ["Si", 0.501, 0.999, 0.9998], ["Si", 0.668, 0.3332, 0.9999], ["Si", 0.8378, 0.6685, 0.9986], ["Si", 0.831, 0.1695, 0.9989], ["C", 0.1705, 0.6689, 0.0135], ["C", 0.334, 0.9982, 0.0141], ["C", 0.1668, 0.1674, 0.0131], ["C", 0.3349, 0.5018, 0.0124], ["C", 0.5024, 0.834, 0.0144], ["C", 0.5003, 0.3328, 0.0129], ["C", 0.6686, 0.6671, 0.0119], ["C", 0.8344, 0.0031, 0.0125], ["C", 0.6668, 0.1678, 0.0138], ["C", 0.8353, 0.5014, 0.0142], ["C", 0.0005, 0.8361, 0.0129], ["C", 0.0017, 0.3326, 0.0139], ["Si", 0.1683, 0.6679, 0.0563], ["Si", 0.3334, 0.9999, 0.0553], ["Si", 0.1667, 0.1666, 0.0549], ["Si", 0.3345, 0.5003, 0.0546], ["Si", 0.5008, 0.8331, 0.0555], ["Si", 0.4995, 0.3328, 0.0548], ["Si", 0.6668, 0.667, 0.0543], ["Si", 0.8331, 0.0, 0.0547], ["Si", 0.6658, 0.166, 0.0553], ["Si", 0.8328, 0.5002, 0.0565], ["Si", 0.9998, 0.8349, 0.0548], ["Si", 0.0002, 0.3322, 0.0563], ["C", 0.1667, 0.5, 0.0693], ["C", 0.3333, 0.8333, 0.0693], ["C", 0.1667, 1.0, 0.0693], ["C", 0.3333, 0.3333, 0.0693], ["C", 0.5, 0.6667, 0.0693], ["C", 0.5, 0.1667, 0.0693], ["C", 0.6667, 0.5, 0.0693], ["C", 0.8333, 0.8333, 0.0693], ["C", 0.6667, 1.0, 0.0693], ["C", 0.8333, 0.3333, 0.0693], ["C", 0.0, 0.6667, 0.0693], ["C", 0.0, 0.1667, 0.0693], ["Si", 0.1667, 0.5, 0.1111], ["Si", 0.3333, 0.8333, 0.1111], ["Si", 0.1667, 1.0, 0.1111], ["Si", 0.3333, 0.3333, 0.1111], ["Si", 0.5, 0.6667, 0.1111], ["Si", 0.5, 0.1667, 0.1111], ["Si", 0.6667, 0.5, 0.1111], ["Si", 0.8333, 0.8333, 0.1111], ["Si", 0.6667, 1.0, 0.1111], ["Si", 0.8333, 0.3333, 0.1111], ["Si", 0.0, 0.6667, 0.1111], ["Si", 0.0, 0.1667, 0.1111], ["C", 0.1667, 0.6667, 0.1251], ["C", 0.3333, 0.0, 0.1251], ["C", 0.1667, 0.1667, 0.1251], ["C", 0.3333, 0.5, 0.1251], ["C", 0.5, 0.8333, 0.1251], ["C", 0.5, 0.3333, 0.1251], ["C", 0.6667, 0.6667, 0.1251], ["C", 0.8333, 0.0, 0.1251], ["C", 0.6667, 0.1667, 0.1251], ["C", 0.8333, 0.5, 0.1251], ["C", 0.0, 0.8333, 0.1251], ["C", 0.0, 0.3333, 0.1251], ["Si", 0.1667, 0.6667, 0.1667], ["Si", 0.3333, 0.0, 0.1667], ["Si", 0.1667, 0.1667, 0.1667], ["Si", 0.3333, 0.5, 0.1667], ["Si", 0.5, 0.8333, 0.1667], ["Si", 0.5, 0.3333, 0.1667], ["Si", 0.6667, 0.6667, 0.1667], ["Si", 0.8333, 0.0, 0.1667], ["Si", 0.6667, 0.1667, 0.1667], ["Si", 0.8333, 0.5, 0.1667], ["Si", 0.0, 0.8333, 0.1667], ["Si", 0.0, 0.3333, 0.1667], ["C", 1.0, 0.5, 0.1805], ["C", 0.1667, 0.8333, 0.1805], ["C", 0.0, 0.0, 0.1805], ["C", 0.1667, 0.3333, 0.1805], ["C", 0.3333, 0.6667, 0.1805], ["C", 0.3333, 0.1667, 0.1805], ["C", 0.5, 0.5, 0.1805], ["C", 0.6667, 0.8333, 0.1805], ["C", 0.5, 1.0, 0.1805], ["C", 0.6667, 0.3333, 0.1805], ["C", 0.8333, 0.6667, 0.1805], ["C", 0.8333, 0.1667, 0.1805], ["Si", 1.0, 0.5, 0.2223], ["Si", 0.1667, 0.8333, 0.2223], ["Si", 0.0, 0.0, 0.2223], ["Si", 0.1667, 0.3333, 0.2223], ["Si", 0.3333, 0.6667, 0.2223], ["Si", 0.3333, 0.1667, 0.2223], ["Si", 0.5, 0.5, 0.2223], ["Si", 0.6667, 0.8333, 0.2223], ["Si", 0.5, 1.0, 0.2223], ["Si", 0.6667, 0.3333, 0.2223], ["Si", 0.8333, 0.6667, 0.2223], ["Si", 0.8333, 0.1667, 0.2223], ["C", 0.1667, 0.6667, 0.2362], ["C", 0.3333, 0.0, 0.2362], ["C", 0.1667, 0.1667, 0.2362], ["C", 0.3333, 0.5, 0.2362], ["C", 0.5, 0.8333, 0.2362], ["C", 0.5, 0.3333, 0.2362], ["C", 0.6667, 0.6667, 0.2362], ["C", 0.8333, 0.0, 0.2362], ["C", 0.6667, 0.1667, 0.2362], ["C", 0.8333, 0.5, 0.2362], ["C", 0.0, 0.8333, 0.2362], ["C", 0.0, 0.3333, 0.2362], ["H", 0.1667, 0.6667, 0.2598], ["H", 0.3333, 0.0, 0.2598], ["H", 0.1667, 0.1667, 0.2598], ["H", 0.3333, 0.5, 0.2598], ["H", 0.5, 0.8333, 0.2598], ["H", 0.5, 0.3333, 0.2598], ["H", 0.6667, 0.6667, 0.2598], ["H", 0.8333, 0.0, 0.2598], ["H", 0.6667, 0.1667, 0.2598], ["H", 0.8333, 0.5, 0.2598], ["H", 0.0, 0.8333, 0.2598], ["H", 0.0, 0.3333, 0.2598], ["Y", 0.873, 0.4714, 0.9324], ["Y", 0.6517, 0.5721, 0.7947], ["O", 0.6809, 0.3267, 0.6401], ["O", 0.5189, 0.6215, 0.762], ["Y", 0.3292, 0.8532, 0.8731], ["O", 0.4881, 0.492, 0.6437], ["O", 0.1567, 0.1687, 0.6849], ["O", 0.8217, 0.781, 0.7693], ["Y", 0.4926, 0.2947, 0.9345], ["Y", 0.1308, 0.6504, 0.6737], ["Y", 0.9585, 0.1121, 0.8559], ["O", 0.4072, 0.2631, 0.8422], ["Y", 0.9318, 0.6759, 0.7404], ["Al", 0.6059, 0.0129, 0.8365], ["Y", 0.7422, 0.1368, 0.7198], ["O", 0.0015, 0.0122, 0.9611], ["N", 0.5622, 0.9115, 0.7065], ["O", 0.3077, 0.1549, 0.9039], ["Y", 0.481, 0.131, 0.6717], ["O", 0.8977, 0.0976, 0.7478], ["O", 0.3246, 0.4592, 0.6975], ["O", 0.6602, 0.8395, 0.9623], ["O", 0.511, 0.9599, 0.9087], ["O", 0.5584, 0.8373, 0.8472], ["Al", 0.7467, 0.3745, 0.7661], ["O", 0.8179, 0.5938, 0.902], ["O", 0.8224, 0.1283, 0.8939], ["O", 0.9748, 0.9632, 0.8891], ["O", 0.7805, 0.1016, 0.8234], ["O", 0.5073, 0.9886, 0.9646], ["O", 0.685, 0.3494, 0.9642], ["O", 0.2417, 0.6917, 0.7884], ["Y", 0.6587, 0.4083, 0.8664], ["O", 0.9798, 0.4757, 0.6426], ["O", 0.049, 0.7704, 0.7838], ["O", 0.9286, 0.6306, 0.6922], ["O", 0.5011, 0.9953, 0.6407], ["N", 0.493, 0.4905, 0.9586], ["O", 0.051, 0.424, 0.9146], ["Y", 0.4815, 0.1771, 0.8023], ["O", 0.7981, 0.6168, 0.8392], ["Y", 0.6815, 0.8212, 0.7405], ["Al", 0.1398, 0.5579, 0.7607], ["Al", 0.1929, 0.0649, 0.7112], ["O", 0.7099, 0.2836, 0.6904], ["O", 0.698, 0.4895, 0.7471], ["O", 0.1865, 0.6674, 0.7275], ["Y", 0.9145, 0.826, 0.6721], ["N", 0.949, 0.26, 0.6891], ["O", 0.3201, 0.6666, 0.6439], ["Y", 0.1567, 0.9714, 0.9323], ["Y", 0.6787, 0.6637, 0.9332], ["O", 0.4235, 0.9422, 0.82], ["O", 0.4442, 0.3429, 0.7828], ["Y", 0.0543, 0.9894, 0.7724], ["N", 0.1806, 0.3187, 0.8685], ["O", 0.561, 0.897, 0.7677], ["O", 0.1425, 0.7897, 0.8383], ["Y", 0.1169, 0.3016, 0.7216], ["Y", 0.4499, 0.413, 0.7365], ["Al", 0.8424, 0.3062, 0.6621], ["Y", 0.972, 0.176, 0.9312], ["O", 0.1524, 0.8185, 0.8996], ["N", 0.501, 0.449, 0.8934], ["O", 0.5147, 0.7168, 0.9162], ["O", 0.0247, 0.9052, 0.7189], ["O", 0.851, 0.174, 0.6385], ["Y", 0.6915, 0.4888, 0.676], ["Y", 0.3124, 0.5125, 0.9328], ["N", 0.9434, 0.4617, 0.7677], ["O", 0.5892, 0.1354, 0.8597], ["O", 0.1617, 0.8246, 0.964], ["O", 0.8152, 0.6508, 0.6404], ["O", 0.1772, 0.4142, 0.7674], ["Y", 0.9711, 0.7734, 0.872], ["O", 0.2927, 0.002, 0.7784], ["O", 0.6415, 0.1908, 0.759], ["O", 0.1739, 0.325, 0.641], ["Al", 0.1137, 0.4493, 0.876], ["O", 0.4723, 0.5636, 0.8229], ["Y", 0.5177, 0.7284, 0.6731], ["O", 0.8429, 0.1931, 0.9634], ["Al", 0.3341, 0.3395, 0.6668], ["O", 0.3438, 0.1893, 0.6421], ["O", 0.4709, 0.3282, 0.6914], ["O", 0.3231, 0.1463, 0.9642], ["Al", 0.3325, 0.2841, 0.8769], ["O", 0.9896, 0.0165, 0.6412], ["Al", 0.2264, 0.8472, 0.8022], ["Y", 0.9597, 0.5681, 0.8158], ["O", 0.8411, 0.6522, 0.9627], ["O", 0.7079, 0.3903, 0.8045], ["Al", 0.6568, 0.1257, 0.8954], ["O", 0.1604, 0.3359, 0.9627], ["O", 0.6849, 0.298, 0.9073], ["O", 0.9941, 0.4434, 0.8486], ["O", 0.6959, 0.6999, 0.6973], ["Al", 0.5133, 0.8557, 0.9415], ["Y", 0.4812, 0.6305, 0.8693], ["Y", 0.4586, 0.7408, 0.8], ["O", 0.3515, 0.6892, 0.9627], ["Al", 0.0174, 0.1825, 0.6602], ["O", 0.3199, 0.0085, 0.706], ["Y", 0.9228, 0.2193, 0.7876], ["Y", 0.2772, 0.3382, 0.812], ["N", 0.0591, 0.1365, 0.8086], ["Y", 0.3897, 0.8954, 0.7381], ["O", 0.2238, 0.1834, 0.7409], ["O", 0.2766, 0.6233, 0.8781], ["O", 0.1371, 0.8176, 0.6444], ["O", 0.6812, 0.831, 0.641]]}, "definitions": "The barrier for holes is the channel's valence edge less the insulator's, and that for electrons is the insulator's conduction edge less the channel's. By our own rule, the glass's valence edge passes over one filled level for every 20 anions, which in oxides usually puts it 0.2 to 0.7 eV under the highest, and with nitrogen can put it further. Its conduction edge passes over up to as many empty levels that are spread over fewer than ten atoms.", "run_times": ["r²SCAN and HSE06 on the channel's crystal (8 atoms): 8 s on 16 vCPUs (Intel Xeon).", "melt, quench and vibrations of the glass with PET-MAD, 6 runs (107 atoms): 1,390 to 1,645 s each on 4 vCPUs (AMD EPYC).", "r²SCAN relaxation of the glass in the DFT code, 6 runs (107 atoms): 167 to 929 s each on 16 vCPUs (Intel Xeon).", "levels of the glass in the DFT code, once with HSE06 and twice with dielectric-dependent PBE0, 6 runs (107 atoms): 273 to 462 s each on 16 vCPUs (Intel Xeon).", "melt and quench of the insulator on the channel with PET-MAD, 10 runs (279 atoms): 945 to 4,989 s each on 16 vCPUs (AMD EPYC).", "r²SCAN relaxation of the stack in the DFT code, 10 runs (375 atoms): 290 to 683 s each on 16 vCPUs (Intel Xeon)."]}